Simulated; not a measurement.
{"material": "VPt₂ on AlGaN₂(10-10)", "family": "contacts to nitride semiconductors", "design": {"semiconductor": "AlGaN2", "face": "(10-10)", "contact": "VPt2"}, "name": "VPt₂ on AlGaN₂(10-10)", "semiconductor": "AlGaN2", "semiconductor_face": "(10-10)", "contact": "VPt2", "contact_structure": "relaxed from COD 1538092", "contact_space_group": "Immm", "spin": "none, so any magnetic order is left out", "terminating_element": null, "segregated_element": null, "method": "Periodic cells of alternating semiconductor and contact, each with two interfaces and its own orientation of the contact, which takes the strain. The learned potential PET-MAD chose each cell's endings and arrangement. Our DFT code then relaxed all but the semiconductor's middle in r²SCAN (PAW, 480 eV). A barrier joins r²SCAN's Fermi level to the bulk's HSE06 band edges through the electrostatic potential in that middle, with spin–orbit coupling in the valence edge. It is the named face's, and the interface energy is the mean of that face's and the opposite one's. The interface energy is against the bulk semiconductor and the strained contact, whose strain energy is the learned potential's, at the chemical potentials given, which are in the middle of any range that is left free, and against the pure element for any added atoms. That with no reservoir has each cell at the potentials that favour it least, of those that the two crystals allow with the difference between the two mixed elements held as given. A relaxation has settled once its forces are under 0.12 eV/Å and the next step promises under 0.03 eV, or once they are under 0.35 eV/Å and two steps have gained under 0.03 eV.", "check_against_measurements": {"summary": "This method failed its comparison with measurements on such contacts. Against published electron barriers of 13 contacts on GaN and AlN, it was 1.16 eV off (root mean square), though studies of n-type and p-type layers differ by more than that among themselves. Within one study, the difference between two contacts was 1.00 eV off, which is worse than the 0.42 eV of predicting none. AlGaN₂, BN, most compounds and interface energies are unchecked. That comparison came before the search was made to favour stoichiometric faces, and a rerun of most of its cases was still worse than predicting none. The calculated gaps of GaN and AlN are 3.15 and 5.61 eV, against a measured 3.43 (Liu et al., MRS Proceedings) and 6.02 (Physical Review B 82, 075208, 2010). So these values are this method's, and aren't known to be a real contact's.", "properties": {}}, "notes": ["this face is nonpolar, but the ordered crystal's two sides differ, so the barrier is one side's, and is rough, as the potential's slope in the semiconductor's middle is followed in a straight line to the face", "every interface is clean and at 0 K; the search lets the outer 3 to 4 Å of each crystal mix, which for a reactive metal can take up most or all of the contact, as that may be only 11 Å thick", "the search is short and can miss the lowest arrangement, and the barriers have no image lowering or band bending", "the k-mesh is shifted to leave out the zone's centre, so states at a band's very edge aren't sampled; a negative barrier means that the Fermi level lies in the band, and its size is rough", "VASP supplied the band edges' small steps from the k-mesh to the true extrema, and the spin–orbit shift", "the two mixed elements' chemical potentials differ as the energies of formation of AlN and GaN do, or as nearly as the contact allows", "in choosing the cells, any more or less N than a stoichiometric face has was priced at whichever end of the semiconductor's range of chemical potentials favours it least", "AlGaN₂ is an ordered crystal, which stands for the alloy with equal parts"], "caution": "Some of these results are doubtful; see the notes after them.", "electron_barrier_eV": 1.87, "hole_barrier_eV": 2.32, "hse06_band_gap_eV": 4.18, "interface_energy_J_per_m2": 1.99, "interface_energy_with_no_reservoir_J_per_m2": 2.23, "values_are": "means over the cells", "cells_without_a_result": 0, "barrier_standard_error_eV": 0.16, "barrier_standard_error_is": "from the 0.27 eV by which such a contact's cells usually scatter", "chemical_potentials_against_the_elements_eV": {"Al": -2.6, "Ga": -0.65, "N": -0.65, "V": -0.9, "Pt": -0.45}, "cells": [{"contact_face": "(011)", "contact_strains_percent": [-1.3, -2.5], "area_angstrom2": 48.1, "formula": "Al27Ga30N57Pt32V18", "electron_barrier_eV": 1.65, "hole_barrier_eV": 2.53, "interface_energy_J_per_m2": 1.79, "rough_electron_barrier_at_the_opposite_face_eV": 1.43, "k_mesh": [4, 4, 1], "largest_force_eV_per_angstrom": 0.087, "relaxation_settled": true, "thickest_mixed_layer_angstrom": 2.1, "contact_atoms": 50, "contact_atoms_over_3.6_angstrom_from_the_semiconductors": 31, "structure_from_the_learned_potential": {"lattice_angstrom": [[3.145, 5.098, 0.0], [-6.291, 5.098, 0.0], [3.055, -2.217, 41.695]], "species": ["Pt", "Pt", "Pt", "Pt", "Pt", "Pt", "Pt", "Pt", "V", "V", "V", "Ga", "N", "N", "Ga", "Ga", "N", "N", "Al", "Al", "N", "N", "Al", "N", "Ga", "N", "N", "Ga", "Ga", "N", "N", "Al", "Al", "N", "Al", "N", "N", "N", "Ga", "Ga", "Ga", "Al", "N", "Al", "N", "Al", "N", "Ga", "N", "Ga", "N", "Ga", "N", "Al", "N", "Al", "N", "Al", "N", "Ga", "N", "Ga", "N", "Ga", "N", "Al", "N", "Al", "N", "Al", "N", "Ga", "N", "Ga", "N", "Ga", "N", "Al", "N", "Al", "N", "Al", "N", "Ga", "N", "Ga", "N", "Ga", "N", "Al", "N", "Al", "N", "Al", "N", "Ga", "N", "Ga", "N", "Ga", "N", "Al", "Al", "Al", "N", "N", "N", "N", "N", "Ga", "Ga", "N", "Ga", "Al", "Al", "N", "N", "Al", "N", "N", "V", "N", "N", "Ga", "Ga", "V", "V", "Ga", "Pt", "Pt", "Pt", "Pt", "Pt", "Pt", "Pt", "Pt", "V", "V", "V", "V", "Pt", "Pt", "Pt", "Pt", "Pt", "Pt", "Pt", "Pt", "V", "V", "V", "V", "Pt", "Pt", "Pt", "Pt", "Pt", "Pt", "Pt", "Pt", "V", "V", "V", "V"], "cartesian_positions_angstrom": [[-1.397, 6.865, -16.93], [-2.564, 9.466, -16.88], [-0.076, 1.878, -16.8], [-0.035, 4.663, -16.265], [-3.18, 5.108, -16.077], [-4.448, 8.11, -15.186], [-1.801, 2.988, -15.024], [-1.536, 8.269, -14.761], [1.504, 5.568, -14.352], [-1.577, 5.728, -14.213], [-4.69, 5.619, -14.129], [0.032, 2.723, -13.406], [-0.049, 0.587, -13.219], [0.042, 5.608, -13.157], [-3.197, 7.763, -13.121], [-3.112, 2.607, -13.062], [-3.144, 5.696, -13.062], [-0.004, 3.176, -11.466], [-3.154, 10.22, -11.351], [0.006, 5.059, -11.328], [-3.154, 8.329, -11.322], [-3.133, 3.204, -11.286], [-3.143, 5.09, -11.27], [1.57, 5.663, -10.451], [-4.742, 7.638, -10.455], [-4.732, 5.678, -10.442], [-1.556, 5.665, -10.435], [-1.539, 2.521, -10.44], [-1.582, 7.626, -10.412], [1.561, 3.203, -8.651], [-1.559, 3.202, -8.645], [1.573, 5.095, -8.61], [-4.726, 5.1, -8.604], [-1.576, 8.306, -8.628], [-1.564, 5.094, -8.599], [-3.146, 5.674, -7.726], [-0.004, 0.576, -7.72], [0.004, 5.677, -7.72], [-3.153, 7.64, -7.714], [0.005, 7.642, -7.714], [0.002, 2.539, -7.705], [-3.145, 5.105, -5.892], [-3.144, 3.212, -5.914], [-0.0, 0.006, -5.89], [-3.148, 8.307, -5.914], [0.002, 5.106, -5.89], [0.0, 3.212, -5.91], [-1.573, 7.647, -4.994], [-1.573, 5.681, -4.994], [1.573, 2.55, -4.994], [-4.718, 5.681, -4.994], [-1.573, 2.55, -4.994], [1.573, 5.681, -4.994], [-1.573, 5.109, -3.178], [-1.573, 3.217, -3.178], [-4.718, 5.109, -3.178], [-1.573, 8.314, -3.178], [1.573, 5.109, -3.178], [1.573, 3.217, -3.178], [-3.145, 2.55, -2.27], [0.0, 5.681, -2.27], [-3.145, 7.647, -2.27], [-3.145, 5.681, -2.27], [0.0, 2.55, -2.27], [0.0, 0.584, -2.27], [0.0, 5.109, -0.454], [0.0, 3.217, -0.454], [-3.145, 5.109, -0.454], [-3.145, 3.217, -0.454], [0.0, 0.012, -0.454], [-3.145, 8.314, -0.454], [-1.573, 2.55, 0.454], [1.573, 5.681, 0.454], [-1.573, 7.647, 0.454], [-1.573, 5.681, 0.454], [1.573, 2.55, 0.454], [-4.718, 5.681, 0.454], [1.573, 5.109, 2.27], [1.573, 3.217, 2.27], [-1.573, 5.109, 2.27], [-1.573, 3.217, 2.27], [-4.718, 5.109, 2.27], [-1.573, 8.314, 2.27], [0.0, 2.55, 3.178], [0.0, 0.584, 3.178], [-3.145, 2.55, 3.178], [0.0, 5.681, 3.178], [-3.145, 7.647, 3.178], [-3.145, 5.681, 3.178], [0.0, 0.012, 4.994], [-3.145, 8.314, 4.994], [0.0, 5.109, 4.994], [0.0, 3.217, 4.994], [-3.145, 5.109, 4.994], [-3.145, 3.217, 4.994], [1.577, 2.553, 5.897], [-4.711, 5.687, 5.909], [-1.573, 2.553, 5.885], [1.57, 5.686, 5.899], [-1.575, 7.65, 5.893], [-1.581, 5.686, 5.912], [1.568, 5.108, 7.687], [-4.7, 5.11, 7.704], [-1.594, 5.11, 7.71], [-1.572, 3.216, 7.72], [-1.574, 8.315, 7.732], [1.587, 3.216, 7.746], [0.01, 0.584, 8.57], [-0.02, 5.686, 8.59], [0.006, 2.544, 8.599], [-0.002, 7.649, 8.598], [-3.151, 5.682, 8.685], [-3.129, 7.643, 8.663], [-3.144, 10.214, 10.344], [-0.017, 5.166, 10.387], [-3.104, 3.259, 10.44], [-0.022, 3.253, 10.458], [-3.171, 5.174, 10.53], [-3.104, 8.322, 10.512], [1.58, 5.933, 11.025], [-1.581, 2.577, 11.282], [-4.819, 5.712, 11.354], [-1.533, 5.766, 11.364], [-4.667, 7.722, 11.544], [-1.516, 7.814, 11.621], [-5.62, 5.429, 13.161], [-1.314, 5.438, 13.223], [-0.364, 2.934, 13.45], [-3.031, 3.356, 13.54], [-4.053, 8.581, 13.836], [1.251, 5.982, 14.079], [-3.406, 6.0, 14.253], [-5.08, 4.197, 15.382], [-1.087, 6.801, 15.412], [0.465, 1.666, 15.431], [-0.397, 4.25, 15.471], [-1.854, 2.332, 16.586], [2.062, 4.908, 16.561], [-3.417, 7.505, 16.581], [-2.642, 4.936, 16.614], [0.558, 3.088, 17.782], [-4.952, 5.631, 17.776], [-1.012, 8.197, 17.767], [-0.242, 5.642, 17.805], [-3.436, 8.857, 18.925], [-2.652, 6.311, 18.911], [-1.869, 3.756, 18.917], [-1.082, 1.208, 18.899], [-0.251, 7.045, 20.121], [0.553, 4.465, 20.113], [-4.94, 7.0, 20.11], [-4.169, 4.479, 20.123], [-0.979, 2.627, 21.271], [2.969, 5.173, 21.285], [-2.561, 7.723, 21.326], [-1.778, 5.184, 21.281], [1.31, 3.28, 22.486], [-4.191, 5.879, 22.577], [-3.388, 3.316, 22.477], [0.545, 5.838, 22.451], [-1.736, 6.489, 23.609], [-1.051, 4.042, 23.563], [-0.293, 1.454, 23.496], [-2.51, 9.091, 23.579]]}, "structure_relaxed_in_r2scan": {"lattice_angstrom": [[3.145, 5.098, 0.0], [-6.291, 5.098, 0.0], [2.811, -2.192, 41.557]], "species": ["Pt", "Pt", "Pt", "Pt", "Pt", "Pt", "Pt", "Pt", "V", "V", "V", "Ga", "N", "N", "Ga", "Ga", "N", "N", "Al", "Al", "N", "N", "Al", "N", "Ga", "N", "N", "Ga", "Ga", "N", "N", "Al", "Al", "N", "Al", "N", "N", "N", "Ga", "Ga", "Ga", "Al", "N", "Al", "N", "Al", "N", "Ga", "N", "Ga", "N", "Ga", "N", "Al", "N", "Al", "N", "Al", "N", "Ga", "N", "Ga", "N", "Ga", "N", "Al", "N", "Al", "N", "Al", "N", "Ga", "N", "Ga", "N", "Ga", "N", "Al", "N", "Al", "N", "Al", "N", "Ga", "N", "Ga", "N", "Ga", "N", "Al", "N", "Al", "N", "Al", "N", "Ga", "N", "Ga", "N", "Ga", "N", "Al", "Al", "Al", "N", "N", "N", "N", "N", "Ga", "Ga", "N", "Ga", "Al", "Al", "N", "N", "Al", "N", "N", "V", "N", "N", "Ga", "Ga", "V", "V", "Ga", "Pt", "Pt", "Pt", "Pt", "Pt", "Pt", "Pt", "Pt", "V", "V", "V", "V", "Pt", "Pt", "Pt", "Pt", "Pt", "Pt", "Pt", "Pt", "V", "V", "V", "V", "Pt", "Pt", "Pt", "Pt", "Pt", "Pt", "Pt", "Pt", "V", "V", "V", "V"], "cartesian_positions_angstrom": [[-1.403, 6.829, -16.798], [-2.611, 9.404, -16.717], [0.254, 1.802, -16.776], [-0.303, 4.45, -16.515], [-3.123, 4.996, -15.956], [-4.635, 8.297, -15.012], [-2.043, 2.441, -15.538], [-1.475, 8.309, -14.65], [1.535, 5.475, -14.228], [-1.54, 5.868, -14.21], [-4.734, 5.692, -14.137], [-0.18, 2.732, -13.403], [-0.066, 0.624, -13.144], [0.032, 5.626, -13.12], [-3.225, 7.818, -13.118], [-2.874, 2.665, -13.134], [-3.127, 5.77, -13.095], [-0.01, 3.199, -11.41], [-3.152, 10.238, -11.326], [0.002, 5.077, -11.316], [-3.152, 8.355, -11.296], [-3.107, 3.233, -11.31], [-3.136, 5.117, -11.318], [1.567, 5.69, -10.42], [-4.741, 7.656, -10.462], [-4.716, 5.696, -10.434], [-1.562, 5.696, -10.427], [-1.543, 2.55, -10.428], [-1.558, 7.654, -10.458], [1.564, 3.212, -8.63], [-1.56, 3.219, -8.613], [1.572, 5.106, -8.614], [-4.717, 5.11, -8.621], [-1.566, 8.313, -8.63], [-1.568, 5.114, -8.614], [-3.144, 5.686, -7.716], [0.001, 0.584, -7.712], [0.003, 5.689, -7.709], [-3.144, 7.65, -7.729], [0.004, 7.651, -7.719], [0.004, 2.548, -7.708], [-3.146, 5.109, -5.901], [-3.145, 3.214, -5.9], [0.0, 0.008, -5.9], [-3.146, 8.308, -5.906], [0.0, 5.109, -5.898], [0.001, 3.214, -5.896], [-1.573, 7.647, -4.994], [-1.573, 5.681, -4.994], [1.573, 2.55, -4.994], [-4.718, 5.681, -4.994], [-1.573, 2.55, -4.994], [1.573, 5.681, -4.994], [-1.573, 5.109, -3.178], [-1.573, 3.217, -3.178], [-4.718, 5.109, -3.178], [-1.573, 8.314, -3.178], [1.573, 5.109, -3.178], [1.573, 3.217, -3.178], [-3.145, 2.55, -2.27], [0.0, 5.681, -2.27], [-3.145, 7.647, -2.27], [-3.145, 5.681, -2.27], [0.0, 2.55, -2.27], [0.0, 0.584, -2.27], [0.0, 5.109, -0.454], [0.0, 3.217, -0.454], [-3.145, 5.109, -0.454], [-3.145, 3.217, -0.454], [0.0, 0.012, -0.454], [-3.145, 8.314, -0.454], [-1.573, 2.55, 0.454], [1.573, 5.681, 0.454], [-1.573, 7.647, 0.454], [-1.573, 5.681, 0.454], [1.573, 2.55, 0.454], [-4.718, 5.681, 0.454], [1.573, 5.109, 2.27], [1.573, 3.217, 2.27], [-1.573, 5.109, 2.27], [-1.573, 3.217, 2.27], [-4.718, 5.109, 2.27], [-1.573, 8.314, 2.27], [0.0, 2.55, 3.178], [0.0, 0.584, 3.178], [-3.145, 2.55, 3.178], [0.0, 5.681, 3.178], [-3.145, 7.647, 3.178], [-3.145, 5.681, 3.178], [0.0, 0.012, 4.994], [-3.145, 8.314, 4.994], [0.0, 5.109, 4.994], [0.0, 3.217, 4.994], [-3.145, 5.109, 4.994], [-3.145, 3.217, 4.994], [1.577, 2.554, 5.915], [-4.712, 5.69, 5.895], [-1.571, 2.552, 5.898], [1.571, 5.686, 5.886], [-1.575, 7.65, 5.907], [-1.579, 5.688, 5.896], [1.567, 5.115, 7.699], [-4.699, 5.118, 7.713], [-1.595, 5.114, 7.717], [-1.568, 3.219, 7.706], [-1.572, 8.32, 7.722], [1.589, 3.221, 7.742], [0.01, 0.6, 8.558], [-0.021, 5.692, 8.58], [0.005, 2.558, 8.627], [0.003, 7.652, 8.607], [-3.149, 5.696, 8.663], [-3.126, 7.652, 8.681], [-3.148, 10.23, 10.352], [-0.032, 5.164, 10.401], [-3.098, 3.292, 10.403], [-0.02, 3.262, 10.458], [-3.17, 5.191, 10.54], [-3.098, 8.339, 10.502], [1.566, 5.926, 11.017], [-1.603, 2.557, 11.287], [-4.818, 5.741, 11.338], [-1.54, 5.801, 11.347], [-4.664, 7.745, 11.566], [-1.491, 7.824, 11.596], [-5.57, 5.374, 13.164], [-1.318, 5.444, 13.231], [-0.373, 2.885, 13.42], [-3.075, 3.392, 13.493], [-4.055, 8.581, 13.858], [1.249, 5.974, 14.066], [-3.386, 6.019, 14.254], [-5.059, 4.191, 15.359], [-1.053, 6.801, 15.379], [0.484, 1.651, 15.392], [-0.426, 4.231, 15.418], [-1.828, 2.341, 16.606], [2.047, 4.904, 16.499], [-3.387, 7.495, 16.593], [-2.631, 4.937, 16.589], [0.567, 3.084, 17.749], [-4.945, 5.628, 17.738], [-1.001, 8.192, 17.74], [-0.228, 5.628, 17.76], [-3.418, 8.847, 18.898], [-2.64, 6.303, 18.896], [-1.845, 3.741, 18.9], [-1.063, 1.19, 18.878], [-0.235, 7.011, 20.078], [0.562, 4.455, 20.102], [-4.954, 7.003, 20.066], [-4.179, 4.459, 20.079], [-0.982, 2.606, 21.257], [2.962, 5.15, 21.267], [-2.561, 7.704, 21.266], [-1.776, 5.168, 21.249], [1.329, 3.261, 22.448], [-4.191, 5.853, 22.495], [-3.392, 3.31, 22.41], [0.539, 5.836, 22.445], [-1.817, 6.533, 23.556], [-1.01, 3.985, 23.506], [-0.244, 1.34, 23.536], [-2.535, 9.101, 23.612]]}}, {"contact_face": "(011)", "contact_strains_percent": [2.7, -0.1], "area_angstrom2": 64.1, "formula": "Al32Ga36N68Pt41V22", "electron_barrier_eV": 1.97, "hole_barrier_eV": 2.21, "interface_energy_J_per_m2": 2.05, "rough_electron_barrier_at_the_opposite_face_eV": 1.44, "k_mesh": [4, 4, 1], "largest_force_eV_per_angstrom": 0.065, "relaxation_settled": true, "thickest_mixed_layer_angstrom": 0.0, "contact_atoms": 63, "contact_atoms_over_3.6_angstrom_from_the_semiconductors": 43, "structure_from_the_learned_potential": {"lattice_angstrom": [[-6.291, 0.0, 0.0], [-3.145, -10.195, 0.0], [0.345, 0.39, 38.262]], "species": ["Pt", "Pt", "V", "Pt", "Pt", "Pt", "Pt", "Pt", "Pt", "Pt", "Pt", "Pt", "V", "V", "V", "V", "Ga", "Ga", "N", "Ga", "N", "N", "Ga", "N", "N", "Al", "N", "Al", "Al", "N", "N", "Al", "N", "Ga", "N", "N", "N", "Ga", "Ga", "Ga", "Al", "N", "Al", "N", "Al", "N", "Al", "N", "Ga", "N", "Ga", "N", "Ga", "N", "Ga", "N", "Al", "N", "Al", "N", "Al", "N", "Al", "N", "Ga", "N", "Ga", "N", "Ga", "N", "Ga", "N", "Al", "N", "Al", "N", "Al", "N", "Al", "N", "Ga", "N", "Ga", "N", "Ga", "N", "Ga", "N", "Al", "N", "Al", "N", "Al", "N", "Al", "N", "Ga", "N", "Ga", "N", "Ga", "N", "Ga", "N", "Al", "N", "Al", "N", "Al", "N", "Al", "N", "Ga", "N", "Ga", "N", "Ga", "N", "Ga", "N", "Al", "Al", "Al", "Al", "N", "N", "N", "N", "N", "N", "N", "Ga", "Ga", "Ga", "N", "Ga", "Al", "Al", "N", "Al", "N", "N", "Al", "N", "N", "N", "N", "N", "Ga", "Ga", "Ga", "Ga", "V", "V", "Pt", "Pt", "Pt", "Pt", "Pt", "Pt", "Pt", "Pt", "Pt", "Pt", "V", "V", "V", "V", "V", "Pt", "Pt", "Pt", "Pt", "Pt", "Pt", "Pt", "Pt", "Pt", "Pt", "V", "V", "V", "V", "V", "Pt", "Pt", "Pt", "Pt", "Pt", "Pt", "Pt", "Pt", "Pt", "Pt", "V", "V", "V", "V", "V"], "cartesian_positions_angstrom": [[-7.433, -6.496, -14.483], [-4.915, -2.392, -14.452], [-5.482, -8.458, -14.357], [-0.848, -0.361, -14.269], [-2.898, -4.238, -14.237], [-7.474, -10.083, -13.538], [-4.649, -6.079, -13.361], [-6.672, -4.221, -13.328], [-3.012, -8.131, -13.263], [-2.84, -1.871, -12.414], [-6.278, -1.844, -12.18], [-6.568, -7.345, -12.147], [-4.513, -3.904, -12.086], [-2.189, -5.416, -11.937], [-3.179, -9.769, -11.38], [-6.352, -9.674, -11.358], [-4.62, -7.428, -10.654], [-1.502, -2.718, -10.505], [-4.607, -4.287, -10.428], [-4.569, -2.08, -10.443], [-1.686, -4.678, -10.417], [-4.732, -9.6, -10.393], [-8.193, -7.561, -10.39], [-7.91, -9.681, -10.299], [-4.723, -6.935, -8.742], [-4.702, -5.037, -8.67], [-1.565, -1.943, -8.702], [-7.87, -5.142, -8.6], [-1.575, -0.043, -8.59], [-7.893, -7.028, -8.582], [-4.69, -1.838, -8.573], [-4.723, 0.033, -8.469], [-6.285, -4.525, -7.748], [-6.266, -7.638, -7.758], [-3.143, -4.523, -7.715], [-6.261, -9.608, -7.691], [-3.184, -9.611, -7.682], [-6.288, -2.574, -7.733], [-3.118, -2.577, -7.711], [-3.204, -7.638, -7.707], [-3.148, -5.09, -5.885], [-3.157, -6.982, -5.909], [-6.286, -5.092, -5.898], [-6.285, -6.986, -5.935], [-3.154, -10.193, -5.865], [-6.292, -1.89, -5.928], [-6.282, -10.184, -5.869], [-3.139, -1.882, -5.917], [-4.718, -7.645, -4.994], [-4.718, -9.611, -4.994], [-7.864, -7.645, -4.994], [-7.864, -9.611, -4.994], [-1.573, -2.548, -4.994], [-1.573, -4.514, -4.994], [-4.718, -2.548, -4.994], [-4.718, -4.514, -4.994], [-1.573, -5.086, -3.178], [-7.864, -6.978, -3.178], [-4.718, -5.086, -3.178], [-4.718, -6.978, -3.178], [-7.864, -10.184, -3.178], [-4.718, -1.881, -3.178], [-4.718, -10.184, -3.178], [-1.573, -1.881, -3.178], [-3.145, -7.645, -2.27], [-3.145, -9.611, -2.27], [-6.291, -7.645, -2.27], [-6.291, -9.611, -2.27], [-6.291, -2.548, -2.27], [-6.291, -4.514, -2.27], [-3.145, -2.548, -2.27], [-3.145, -4.514, -2.27], [-6.291, -5.086, -0.454], [-6.291, -6.978, -0.454], [-3.145, -5.086, -0.454], [-3.145, -6.978, -0.454], [-6.291, -10.184, -0.454], [-3.145, -1.881, -0.454], [-3.145, -10.184, -0.454], [-6.291, -1.881, -0.454], [-7.864, -7.645, 0.454], [-7.864, -9.611, 0.454], [-4.718, -7.645, 0.454], [-4.718, -9.611, 0.454], [-4.718, -2.548, 0.454], [-4.718, -4.514, 0.454], [-1.573, -2.548, 0.454], [-1.573, -4.514, 0.454], [-4.718, -5.086, 2.27], [-4.718, -6.978, 2.27], [-1.573, -5.086, 2.27], [-7.864, -6.978, 2.27], [-4.718, -10.184, 2.27], [-1.573, -1.881, 2.27], [-7.864, -10.184, 2.27], [-4.718, -1.881, 2.27], [-6.291, -7.645, 3.178], [-6.291, -9.611, 3.178], [-3.145, -7.645, 3.178], [-3.145, -9.611, 3.178], [-3.145, -2.548, 3.178], [-3.145, -4.514, 3.178], [-6.291, -2.548, 3.178], [-6.291, -4.514, 3.178], [-3.145, -5.086, 4.994], [-3.145, -6.978, 4.994], [-6.291, -5.086, 4.994], [-6.291, -6.978, 4.994], [-3.145, -10.184, 4.994], [-6.291, -1.881, 4.994], [-6.291, -10.184, 4.994], [-3.145, -1.881, 4.994], [-4.712, -7.642, 5.893], [-4.711, -9.608, 5.907], [-7.869, -7.647, 5.887], [-7.872, -9.611, 5.911], [-1.57, -2.54, 5.905], [-1.572, -4.504, 5.888], [-4.722, -2.542, 5.908], [-4.718, -4.507, 5.895], [-7.852, -5.08, 7.674], [-4.719, -5.083, 7.688], [-1.552, 0.01, 7.706], [-4.74, 0.006, 7.714], [-7.881, -6.978, 7.711], [-4.701, -6.982, 7.725], [-1.57, -1.878, 7.751], [-4.729, -1.881, 7.758], [-6.29, -9.608, 8.56], [-3.134, -4.514, 8.568], [-6.29, -4.479, 8.582], [-6.3, -7.646, 8.568], [-3.146, -2.559, 8.638], [-3.137, -7.66, 8.646], [-3.15, -9.624, 8.701], [-6.3, -2.521, 8.693], [-3.118, -0.03, 10.293], [-3.075, -5.081, 10.335], [-6.301, -6.935, 10.334], [-6.3, -5.069, 10.358], [-3.152, -1.892, 10.488], [-3.13, -6.976, 10.514], [-0.025, 0.042, 10.565], [-6.32, -1.859, 10.598], [-4.693, -4.53, 11.177], [-1.544, -4.487, 11.233], [-7.763, -9.522, 11.308], [-4.833, -9.549, 11.329], [-4.776, -7.589, 11.333], [-7.797, -7.408, 11.485], [-4.721, -2.482, 11.521], [-1.616, -2.586, 11.535], [-6.608, -9.468, 12.777], [-4.298, -5.144, 12.852], [-1.841, -5.155, 13.358], [-6.082, -7.061, 13.48], [-4.165, -9.218, 13.648], [-5.325, -0.944, 13.67], [-3.504, -2.956, 13.721], [-1.018, -2.55, 14.608], [-3.571, -6.753, 14.74], [-7.897, -8.659, 14.786], [-5.582, -4.599, 14.749], [-2.881, -0.55, 14.823], [-7.464, -6.298, 15.838], [-5.448, -8.398, 15.882], [-2.967, -4.424, 15.871], [-0.5, -0.252, 15.894], [-4.931, -2.26, 15.903], [-2.468, -2.021, 17.065], [-4.978, -6.064, 17.036], [-4.353, 0.039, 17.095], [-6.889, -3.993, 17.041], [-3.089, -8.113, 17.102], [-4.326, -3.617, 18.124], [-6.811, -7.681, 18.111], [-6.207, -1.583, 18.152], [-2.42, -5.634, 18.121], [-4.939, -9.73, 18.144], [-8.78, -9.46, 19.296], [-1.874, -3.296, 19.311], [-4.421, -7.388, 19.305], [-3.757, -1.289, 19.312], [-6.279, -5.319, 19.253], [-1.316, -0.966, 20.474], [-3.847, -5.049, 20.434], [-6.367, -9.132, 20.469], [-5.719, -3.003, 20.492], [-8.264, -7.106, 20.41], [-3.144, -2.611, 21.587], [-5.647, -6.719, 21.614], [-5.105, -0.526, 21.594], [-7.558, -4.65, 21.549], [-3.829, -8.698, 21.672], [-7.732, -8.327, 22.634], [-6.977, -2.309, 22.741], [-3.144, -6.254, 22.636], [-2.642, -0.279, 22.634], [-5.021, -4.363, 22.693]]}, "structure_relaxed_in_r2scan": {"lattice_angstrom": [[-6.291, 0.0, 0.0], [-3.145, -10.195, 0.0], [0.283, 0.34, 38.233]], "species": ["Pt", "Pt", "V", "Pt", "Pt", "Pt", "Pt", "Pt", "Pt", "Pt", "Pt", "Pt", "V", "V", "V", "V", "Ga", "Ga", "N", "Ga", "N", "N", "Ga", "N", "N", "Al", "N", "Al", "Al", "N", "N", "Al", "N", "Ga", "N", "N", "N", "Ga", "Ga", "Ga", "Al", "N", "Al", "N", "Al", "N", "Al", "N", "Ga", "N", "Ga", "N", "Ga", "N", "Ga", "N", "Al", "N", "Al", "N", "Al", "N", "Al", "N", "Ga", "N", "Ga", "N", "Ga", "N", "Ga", "N", "Al", "N", "Al", "N", "Al", "N", "Al", "N", "Ga", "N", "Ga", "N", "Ga", "N", "Ga", "N", "Al", "N", "Al", "N", "Al", "N", "Al", "N", "Ga", "N", "Ga", "N", "Ga", "N", "Ga", "N", "Al", "N", "Al", "N", "Al", "N", "Al", "N", "Ga", "N", "Ga", "N", "Ga", "N", "Ga", "N", "Al", "Al", "Al", "Al", "N", "N", "N", "N", "N", "N", "N", "Ga", "Ga", "Ga", "N", "Ga", "Al", "Al", "N", "Al", "N", "N", "Al", "N", "N", "N", "N", "N", "Ga", "Ga", "Ga", "Ga", "V", "V", "Pt", "Pt", "Pt", "Pt", "Pt", "Pt", "Pt", "Pt", "Pt", "Pt", "V", "V", "V", "V", "V", "Pt", "Pt", "Pt", "Pt", "Pt", "Pt", "Pt", "Pt", "Pt", "Pt", "V", "V", "V", "V", "V", "Pt", "Pt", "Pt", "Pt", "Pt", "Pt", "Pt", "Pt", "Pt", "Pt", "V", "V", "V", "V", "V"], "cartesian_positions_angstrom": [[-7.439, -6.437, -14.478], [-4.853, -2.331, -14.416], [-5.443, -8.404, -14.323], [-0.826, -0.281, -14.204], [-2.861, -4.203, -14.213], [-7.503, -10.027, -13.487], [-4.666, -6.009, -13.323], [-6.624, -4.15, -13.347], [-2.98, -8.012, -13.19], [-2.798, -1.811, -12.43], [-6.254, -1.819, -12.153], [-6.578, -7.432, -12.196], [-4.481, -3.855, -12.057], [-2.039, -5.422, -11.997], [-3.178, -9.759, -11.39], [-6.323, -9.737, -11.314], [-4.637, -7.454, -10.676], [-1.523, -2.701, -10.518], [-4.619, -4.245, -10.4], [-4.56, -2.066, -10.424], [-1.706, -4.649, -10.428], [-4.721, -9.58, -10.355], [-8.156, -7.582, -10.4], [-7.908, -9.678, -10.288], [-4.72, -6.928, -8.749], [-4.709, -5.026, -8.686], [-1.569, -1.936, -8.684], [-7.881, -5.13, -8.629], [-1.575, -0.042, -8.587], [-7.895, -7.018, -8.582], [-4.691, -1.831, -8.545], [-4.726, 0.036, -8.47], [-6.294, -4.523, -7.741], [-6.264, -7.63, -7.775], [-3.148, -4.52, -7.705], [-6.264, -9.595, -7.684], [-3.184, -9.599, -7.672], [-6.292, -2.573, -7.741], [-3.119, -2.577, -7.71], [-3.206, -7.631, -7.722], [-3.149, -5.09, -5.899], [-3.156, -6.983, -5.902], [-6.288, -5.091, -5.915], [-6.284, -6.988, -5.929], [-3.154, -10.192, -5.877], [-6.293, -1.892, -5.916], [-6.283, -10.182, -5.882], [-3.138, -1.882, -5.901], [-4.718, -7.645, -4.994], [-4.718, -9.611, -4.994], [-7.864, -7.645, -4.994], [-7.864, -9.611, -4.994], [-1.573, -2.548, -4.994], [-1.573, -4.514, -4.994], [-4.718, -2.548, -4.994], [-4.718, -4.514, -4.994], [-1.573, -5.086, -3.178], [-7.864, -6.978, -3.178], [-4.718, -5.086, -3.178], [-4.718, -6.978, -3.178], [-7.864, -10.184, -3.178], [-4.718, -1.881, -3.178], [-4.718, -10.184, -3.178], [-1.573, -1.881, -3.178], [-3.145, -7.645, -2.27], [-3.145, -9.611, -2.27], [-6.291, -7.645, -2.27], [-6.291, -9.611, -2.27], [-6.291, -2.548, -2.27], [-6.291, -4.514, -2.27], [-3.145, -2.548, -2.27], [-3.145, -4.514, -2.27], [-6.291, -5.086, -0.454], [-6.291, -6.978, -0.454], [-3.145, -5.086, -0.454], [-3.145, -6.978, -0.454], [-6.291, -10.184, -0.454], [-3.145, -1.881, -0.454], [-3.145, -10.184, -0.454], [-6.291, -1.881, -0.454], [-7.864, -7.645, 0.454], [-7.864, -9.611, 0.454], [-4.718, -7.645, 0.454], [-4.718, -9.611, 0.454], [-4.718, -2.548, 0.454], [-4.718, -4.514, 0.454], [-1.573, -2.548, 0.454], [-1.573, -4.514, 0.454], [-4.718, -5.086, 2.27], [-4.718, -6.978, 2.27], [-1.573, -5.086, 2.27], [-7.864, -6.978, 2.27], [-4.718, -10.184, 2.27], [-1.573, -1.881, 2.27], [-7.864, -10.184, 2.27], [-4.718, -1.881, 2.27], [-6.291, -7.645, 3.178], [-6.291, -9.611, 3.178], [-3.145, -7.645, 3.178], [-3.145, -9.611, 3.178], [-3.145, -2.548, 3.178], [-3.145, -4.514, 3.178], [-6.291, -2.548, 3.178], [-6.291, -4.514, 3.178], [-3.145, -5.086, 4.994], [-3.145, -6.978, 4.994], [-6.291, -5.086, 4.994], [-6.291, -6.978, 4.994], [-3.145, -10.184, 4.994], [-6.291, -1.881, 4.994], [-6.291, -10.184, 4.994], [-3.145, -1.881, 4.994], [-4.712, -7.644, 5.906], [-4.711, -9.606, 5.896], [-7.87, -7.648, 5.899], [-7.87, -9.61, 5.898], [-1.57, -2.541, 5.92], [-1.571, -4.502, 5.879], [-4.722, -2.543, 5.924], [-4.718, -4.505, 5.885], [-7.85, -5.075, 7.683], [-4.717, -5.078, 7.695], [-1.551, 0.014, 7.712], [-4.734, 0.008, 7.717], [-7.881, -6.975, 7.705], [-4.699, -6.979, 7.72], [-1.566, -1.877, 7.746], [-4.725, -1.883, 7.756], [-6.288, -9.602, 8.547], [-3.134, -4.503, 8.556], [-6.286, -4.474, 8.571], [-6.299, -7.643, 8.582], [-3.139, -2.549, 8.666], [-3.136, -7.654, 8.666], [-3.142, -9.614, 8.671], [-6.298, -2.521, 8.713], [-3.11, -0.016, 10.306], [-3.069, -5.063, 10.34], [-6.301, -6.923, 10.329], [-6.299, -5.062, 10.371], [-3.141, -1.882, 10.498], [-3.132, -6.961, 10.514], [-0.017, 0.045, 10.555], [-6.316, -1.859, 10.588], [-4.689, -4.506, 11.164], [-1.545, -4.467, 11.208], [-7.768, -9.508, 11.279], [-4.807, -9.534, 11.275], [-4.783, -7.599, 11.349], [-7.796, -7.392, 11.495], [-4.717, -2.472, 11.527], [-1.605, -2.58, 11.598], [-6.657, -9.468, 12.797], [-4.312, -5.152, 12.841], [-1.867, -5.152, 13.363], [-6.098, -7.064, 13.475], [-4.214, -9.241, 13.646], [-5.349, -0.923, 13.649], [-3.536, -2.982, 13.713], [-1.044, -2.555, 14.518], [-3.618, -6.771, 14.722], [-7.918, -8.665, 14.78], [-5.635, -4.636, 14.714], [-2.908, -0.578, 14.796], [-7.486, -6.281, 15.811], [-5.432, -8.419, 15.883], [-2.992, -4.485, 15.864], [-0.541, -0.262, 15.894], [-5.001, -2.237, 15.859], [-2.482, -2.018, 17.032], [-4.985, -6.051, 17.039], [-4.379, 0.035, 17.085], [-6.904, -3.981, 16.995], [-3.107, -8.103, 17.095], [-4.346, -3.608, 18.114], [-6.825, -7.685, 18.104], [-6.229, -1.585, 18.157], [-2.424, -5.626, 18.121], [-4.957, -9.738, 18.151], [-8.771, -9.459, 19.295], [-1.899, -3.258, 19.295], [-4.433, -7.391, 19.31], [-3.749, -1.286, 19.302], [-6.304, -5.284, 19.232], [-1.315, -0.932, 20.494], [-3.862, -5.044, 20.404], [-6.366, -9.101, 20.467], [-5.719, -2.976, 20.483], [-8.264, -7.089, 20.418], [-3.148, -2.595, 21.571], [-5.635, -6.709, 21.614], [-5.099, -0.506, 21.612], [-7.583, -4.617, 21.527], [-3.816, -8.682, 21.7], [-7.645, -8.321, 22.637], [-6.97, -2.306, 22.732], [-3.207, -6.194, 22.612], [-2.66, -0.281, 22.668], [-5.02, -4.344, 22.69]]}}, {"contact_face": "(011)", "contact_strains_percent": [-1.3, -2.5], "area_angstrom2": 48.1, "formula": "Al27Ga29N57Pt32V17", "electron_barrier_eV": 1.98, "hole_barrier_eV": 2.2, "interface_energy_J_per_m2": 2.13, "rough_electron_barrier_at_the_opposite_face_eV": 1.79, "k_mesh": [4, 4, 1], "largest_force_eV_per_angstrom": 0.274, "relaxation_settled": true, "thickest_mixed_layer_angstrom": 0.0, "contact_atoms": 49, "contact_atoms_over_3.6_angstrom_from_the_semiconductors": 33, "structure_from_the_learned_potential": {"lattice_angstrom": [[3.145, 5.098, 0.0], [-6.291, 5.098, 0.0], [3.787, 0.09, 40.933]], "species": ["Pt", "Pt", "Pt", "Pt", "Pt", "Pt", "Pt", "Pt", "V", "V", "V", "Ga", "N", "N", "Ga", "N", "N", "N", "Al", "N", "Al", "Al", "Ga", "N", "Ga", "N", "N", "Ga", "N", "N", "Al", "N", "Al", "Al", "N", "N", "N", "Ga", "Ga", "Ga", "Al", "N", "Al", "N", "Al", "N", "Ga", "N", "Ga", "N", "Ga", "N", "Al", "N", "Al", "N", "Al", "N", "Ga", "N", "Ga", "N", "Ga", "N", "Al", "N", "Al", "N", "Al", "N", "Ga", "N", "Ga", "N", "Ga", "N", "Al", "N", "Al", "N", "Al", "N", "Ga", "N", "Ga", "N", "Ga", "N", "Al", "N", "Al", "N", "Al", "N", "Ga", "N", "Ga", "N", "Ga", "N", "Al", "Al", "Al", "N", "N", "N", "N", "N", "Ga", "Ga", "N", "Ga", "Al", "N", "Al", "Al", "N", "N", "N", "N", "N", "Ga", "Ga", "Ga", "V", "V", "Pt", "Pt", "Pt", "Pt", "Pt", "Pt", "Pt", "Pt", "V", "V", "V", "V", "Pt", "Pt", "Pt", "Pt", "Pt", "Pt", "Pt", "Pt", "V", "V", "V", "V", "Pt", "Pt", "Pt", "Pt", "Pt", "Pt", "Pt", "Pt", "V", "V", "V", "V"], "cartesian_positions_angstrom": [[-2.486, 8.917, -16.539], [-0.042, 1.355, -16.52], [-1.693, 6.388, -16.446], [-0.854, 3.86, -16.423], [-3.24, 3.205, -15.383], [0.786, 5.769, -15.33], [-4.038, 5.701, -15.261], [1.535, 3.186, -15.029], [3.042, 5.112, -14.455], [-1.607, 5.134, -14.144], [-0.12, 2.719, -13.208], [-3.23, 7.667, -13.222], [-0.168, 5.624, -13.134], [-3.011, 5.748, -13.129], [-2.742, 2.495, -13.132], [-0.055, 0.917, -12.918], [0.018, 3.224, -11.411], [-3.141, 8.328, -11.401], [-3.146, 5.081, -11.355], [-3.158, 3.186, -11.367], [-0.016, 5.125, -11.326], [-3.151, 10.218, -11.273], [-1.581, 7.627, -10.459], [-4.702, 5.672, -10.436], [-4.695, 7.626, -10.451], [-1.587, 5.667, -10.428], [1.552, 5.68, -10.419], [-1.585, 2.541, -10.419], [1.572, 3.204, -8.656], [-1.576, 8.301, -8.653], [-4.71, 5.094, -8.603], [-1.566, 3.209, -8.636], [-1.576, 5.104, -8.602], [1.564, 5.096, -8.594], [0.0, 0.576, -7.725], [-0.004, 5.678, -7.715], [-3.146, 5.677, -7.715], [-3.143, 7.64, -7.716], [-0.005, 7.641, -7.714], [0.004, 2.539, -7.713], [-3.145, 5.106, -5.888], [-3.146, 3.212, -5.914], [0.001, 0.007, -5.89], [-3.146, 8.309, -5.915], [-0.0, 5.105, -5.888], [0.001, 3.211, -5.914], [-1.573, 7.647, -4.994], [-1.573, 5.681, -4.994], [1.573, 2.55, -4.994], [-4.718, 5.681, -4.994], [-1.573, 2.55, -4.994], [1.573, 5.681, -4.994], [-1.573, 5.109, -3.178], [-1.573, 3.217, -3.178], [-4.718, 5.109, -3.178], [-1.573, 8.314, -3.178], [1.573, 5.109, -3.178], [1.573, 3.217, -3.178], [-3.145, 2.55, -2.27], [0.0, 5.681, -2.27], [-3.145, 7.647, -2.27], [-3.145, 5.681, -2.27], [0.0, 2.55, -2.27], [0.0, 0.584, -2.27], [0.0, 5.109, -0.454], [0.0, 3.217, -0.454], [-3.145, 5.109, -0.454], [-3.145, 3.217, -0.454], [0.0, 0.012, -0.454], [-3.145, 8.314, -0.454], [-1.573, 2.55, 0.454], [1.573, 5.681, 0.454], [-1.573, 7.647, 0.454], [-1.573, 5.681, 0.454], [1.573, 2.55, 0.454], [-4.718, 5.681, 0.454], [1.573, 5.109, 2.27], [1.573, 3.217, 2.27], [-1.573, 5.109, 2.27], [-1.573, 3.217, 2.27], [-4.718, 5.109, 2.27], [-1.573, 8.314, 2.27], [0.0, 2.55, 3.178], [0.0, 0.584, 3.178], [-3.145, 2.55, 3.178], [0.0, 5.681, 3.178], [-3.145, 7.647, 3.178], [-3.145, 5.681, 3.178], [0.0, 0.012, 4.994], [-3.145, 8.314, 4.994], [0.0, 5.109, 4.994], [0.0, 3.217, 4.994], [-3.145, 5.109, 4.994], [-3.145, 3.217, 4.994], [1.572, 2.547, 5.89], [-4.717, 5.682, 5.92], [-1.574, 2.556, 5.902], [1.575, 5.69, 5.894], [-1.569, 7.653, 5.895], [-1.578, 5.686, 5.899], [1.579, 5.108, 7.68], [-1.582, 5.108, 7.69], [-4.711, 5.108, 7.732], [-1.565, 8.315, 7.725], [1.567, 3.213, 7.722], [-1.576, 3.215, 7.748], [-0.002, 5.69, 8.56], [-0.016, 0.584, 8.625], [-3.141, 7.646, 8.6], [0.005, 2.529, 8.62], [-3.125, 5.683, 8.655], [-0.011, 7.663, 8.659], [-0.002, 5.061, 10.294], [-3.138, 8.355, 10.39], [3.079, 5.135, 10.433], [-3.066, 5.128, 10.476], [0.014, 3.185, 10.481], [-3.168, 3.252, 10.509], [-4.735, 5.715, 11.244], [1.455, 5.672, 11.298], [-1.425, 5.723, 11.332], [-1.576, 2.573, 11.414], [-4.649, 7.802, 11.437], [-1.644, 7.714, 11.459], [0.011, 5.82, 12.868], [-4.637, 5.738, 13.064], [-3.196, 7.74, 13.57], [2.319, 5.165, 13.837], [-2.413, 5.124, 13.87], [-1.676, 2.602, 13.881], [0.001, 4.45, 14.994], [-0.836, 6.997, 15.038], [0.805, 1.938, 15.038], [-4.769, 4.39, 15.106], [1.502, 6.294, 16.251], [-2.445, 3.742, 16.239], [-3.206, 6.314, 16.209], [-4.0, 8.859, 16.209], [-0.908, 5.586, 17.414], [-1.705, 8.123, 17.448], [-5.629, 5.595, 17.427], [-0.132, 3.046, 17.399], [-3.212, 4.922, 18.553], [-4.005, 7.464, 18.565], [1.504, 4.915, 18.554], [-2.421, 2.37, 18.566], [-0.119, 1.654, 19.752], [-0.903, 4.204, 19.734], [-1.696, 6.748, 19.758], [-2.486, 9.315, 19.742], [0.608, 6.047, 20.935], [-3.33, 3.496, 20.93], [-4.114, 6.043, 20.947], [1.397, 3.499, 20.929], [-1.697, 5.361, 22.055], [-2.478, 7.93, 22.077], [-0.124, 0.269, 22.096], [-0.894, 2.807, 22.073], [-4.874, 7.235, 23.272], [0.611, 4.684, 23.229], [-0.188, 7.196, 23.275], [-4.13, 4.66, 23.288]]}, "structure_relaxed_in_r2scan": {"lattice_angstrom": [[3.145, 5.098, 0.0], [-6.291, 5.098, 0.0], [3.71, 0.154, 40.847]], "species": ["Pt", "Pt", "Pt", "Pt", "Pt", "Pt", "Pt", "Pt", "V", "V", "V", "Ga", "N", "N", "Ga", "N", "N", "N", "Al", "N", "Al", "Al", "Ga", "N", "Ga", "N", "N", "Ga", "N", "N", "Al", "N", "Al", "Al", "N", "N", "N", "Ga", "Ga", "Ga", "Al", "N", "Al", "N", "Al", "N", "Ga", "N", "Ga", "N", "Ga", "N", "Al", "N", "Al", "N", "Al", "N", "Ga", "N", "Ga", "N", "Ga", "N", "Al", "N", "Al", "N", "Al", "N", "Ga", "N", "Ga", "N", "Ga", "N", "Al", "N", "Al", "N", "Al", "N", "Ga", "N", "Ga", "N", "Ga", "N", "Al", "N", "Al", "N", "Al", "N", "Ga", "N", "Ga", "N", "Ga", "N", "Al", "Al", "Al", "N", "N", "N", "N", "N", "Ga", "Ga", "N", "Ga", "Al", "N", "Al", "Al", "N", "N", "N", "N", "N", "Ga", "Ga", "Ga", "V", "V", "Pt", "Pt", "Pt", "Pt", "Pt", "Pt", "Pt", "Pt", "V", "V", "V", "V", "Pt", "Pt", "Pt", "Pt", "Pt", "Pt", "Pt", "Pt", "V", "V", "V", "V", "Pt", "Pt", "Pt", "Pt", "Pt", "Pt", "Pt", "Pt", "V", "V", "V", "V"], "cartesian_positions_angstrom": [[-2.42, 8.851, -16.464], [0.068, 1.28, -16.453], [-1.61, 6.34, -16.424], [-0.682, 3.825, -16.406], [-3.038, 3.172, -15.354], [0.862, 5.728, -15.258], [-3.979, 5.682, -15.176], [1.584, 3.162, -14.912], [3.125, 5.173, -14.318], [-1.593, 5.105, -14.192], [-0.228, 2.976, -13.314], [-2.927, 7.744, -13.273], [-0.176, 5.419, -13.093], [-2.994, 5.767, -13.16], [-3.309, 2.416, -13.121], [-0.197, 1.055, -12.903], [-0.006, 3.243, -11.364], [-3.145, 8.362, -11.368], [-3.152, 5.095, -11.39], [-3.159, 3.18, -11.343], [-0.01, 5.099, -11.268], [-3.175, 10.259, -11.31], [-1.61, 7.652, -10.431], [-4.71, 5.688, -10.45], [-4.71, 7.645, -10.505], [-1.606, 5.687, -10.421], [1.549, 5.693, -10.385], [-1.569, 2.54, -10.451], [1.566, 3.202, -8.648], [-1.578, 8.317, -8.616], [-4.718, 5.115, -8.63], [-1.575, 3.215, -8.63], [-1.588, 5.109, -8.615], [1.564, 5.097, -8.6], [-0.002, 0.583, -7.714], [-0.011, 5.681, -7.706], [-3.154, 5.686, -7.708], [-3.155, 7.649, -7.723], [-0.002, 7.645, -7.721], [-0.001, 2.546, -7.727], [-3.147, 5.107, -5.9], [-3.145, 3.212, -5.902], [0.001, 0.01, -5.9], [-3.148, 8.31, -5.902], [-0.003, 5.105, -5.898], [0.001, 3.21, -5.905], [-1.573, 7.647, -4.994], [-1.573, 5.681, -4.994], [1.573, 2.55, -4.994], [-4.718, 5.681, -4.994], [-1.573, 2.55, -4.994], [1.573, 5.681, -4.994], [-1.573, 5.109, -3.178], [-1.573, 3.217, -3.178], [-4.718, 5.109, -3.178], [-1.573, 8.314, -3.178], [1.573, 5.109, -3.178], [1.573, 3.217, -3.178], [-3.145, 2.55, -2.27], [0.0, 5.681, -2.27], [-3.145, 7.647, -2.27], [-3.145, 5.681, -2.27], [0.0, 2.55, -2.27], [0.0, 0.584, -2.27], [0.0, 5.109, -0.454], [0.0, 3.217, -0.454], [-3.145, 5.109, -0.454], [-3.145, 3.217, -0.454], [0.0, 0.012, -0.454], [-3.145, 8.314, -0.454], [-1.573, 2.55, 0.454], [1.573, 5.681, 0.454], [-1.573, 7.647, 0.454], [-1.573, 5.681, 0.454], [1.573, 2.55, 0.454], [-4.718, 5.681, 0.454], [1.573, 5.109, 2.27], [1.573, 3.217, 2.27], [-1.573, 5.109, 2.27], [-1.573, 3.217, 2.27], [-4.718, 5.109, 2.27], [-1.573, 8.314, 2.27], [0.0, 2.55, 3.178], [0.0, 0.584, 3.178], [-3.145, 2.55, 3.178], [0.0, 5.681, 3.178], [-3.145, 7.647, 3.178], [-3.145, 5.681, 3.178], [0.0, 0.012, 4.994], [-3.145, 8.314, 4.994], [0.0, 5.109, 4.994], [0.0, 3.217, 4.994], [-3.145, 5.109, 4.994], [-3.145, 3.217, 4.994], [1.57, 2.547, 5.903], [-4.716, 5.684, 5.905], [-1.574, 2.557, 5.919], [1.575, 5.692, 5.882], [-1.568, 7.652, 5.907], [-1.577, 5.687, 5.886], [1.578, 5.116, 7.688], [-1.584, 5.113, 7.696], [-4.712, 5.113, 7.735], [-1.56, 8.318, 7.717], [1.565, 3.219, 7.714], [-1.576, 3.217, 7.749], [-0.005, 5.698, 8.547], [-0.011, 0.598, 8.602], [-3.141, 7.651, 8.607], [0.007, 2.54, 8.648], [-3.129, 5.691, 8.635], [-0.012, 7.667, 8.684], [-0.004, 5.072, 10.303], [-3.134, 8.368, 10.371], [3.082, 5.146, 10.429], [-3.065, 5.136, 10.482], [0.013, 3.197, 10.498], [-3.168, 3.26, 10.517], [-4.735, 5.742, 11.22], [1.465, 5.687, 11.249], [-1.433, 5.741, 11.315], [-1.578, 2.566, 11.439], [-4.635, 7.823, 11.445], [-1.656, 7.723, 11.477], [0.001, 5.827, 12.898], [-4.628, 5.72, 13.041], [-3.189, 7.732, 13.555], [2.303, 5.159, 13.82], [-2.423, 5.086, 13.824], [-1.707, 2.575, 13.898], [-0.016, 4.441, 14.971], [-0.9, 6.989, 15.017], [0.812, 1.933, 14.991], [-4.784, 4.399, 15.086], [1.477, 6.272, 16.22], [-2.47, 3.725, 16.203], [-3.226, 6.316, 16.205], [-3.998, 8.842, 16.17], [-0.916, 5.58, 17.377], [-1.705, 8.116, 17.43], [-5.647, 5.587, 17.388], [-0.146, 3.032, 17.357], [-3.225, 4.912, 18.528], [-4.022, 7.457, 18.518], [1.483, 4.907, 18.517], [-2.435, 2.366, 18.534], [-0.126, 1.652, 19.731], [-0.91, 4.212, 19.707], [-1.697, 6.746, 19.728], [-2.503, 9.307, 19.713], [0.631, 6.048, 20.899], [-3.311, 3.497, 20.903], [-4.099, 6.043, 20.898], [1.419, 3.495, 20.887], [-1.683, 5.369, 22.036], [-2.48, 7.933, 22.036], [-0.12, 0.278, 22.054], [-0.874, 2.825, 22.05], [-4.846, 7.227, 23.241], [0.631, 4.693, 23.214], [-0.187, 7.206, 23.247], [-4.095, 4.663, 23.243]]}}], "notes_on_the_results": {"notes": ["in 1 of its 3 cells the two crystals have mixed, so the interface isn't abrupt: the barrier there is that of the mixed layer found, and not of the contact's own crystal and face, and the interface energy includes the heat of that reaction, as far as this thin cell and short search let it go", "the search could add or remove atoms at the chemical potentials given, as if from a reservoir, and the interface energy includes what that gained; had the two crystals been their only source, with pure elements left over or the alloy's proportions shifted, the same cells would give 2.23 J/m², or less if those elements reacted in turn"]}, "run_times": ["structure search with the learned potential PET-MAD, 3 runs (162 to 199 atoms): 1,048 to 1,279 s each on 16 vCPUs (AMD EPYC).", "r²SCAN relaxation in our DFT code, 3 runs (162 to 199 atoms): 225 to 334 s each on 16 vCPUs (AMD EPYC).", "r²SCAN single point in our DFT code (164 atoms): 1,062 s on 16 vCPUs (AMD EPYC).", "r²SCAN single point in our DFT code, 2 runs (162 to 199 atoms): 249 to 464 s each on 16 vCPUs (AMD EPYC)."]}